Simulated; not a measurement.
{"formula": "Na5P3O10", "space_group": "C2/c", "property": "effective masses", "method": {"name": "r²SCAN without spin–orbit coupling or phonons, as the bare bands' conductivity masses, averaged over each edge's carriers at 300 K", "program": "The DFT code and BoltzTraP2 26.3.1", "known_error": "We have no test on bands as narrow as its holes', whose masses depend strongly on the functional, and whose real carriers often hop as small polarons, while in our tests the electrons' masses of 12 semiconductors were 8% off HSE06's."}, "notes": ["A carrier's mass is the harmonic mean over directions.", "The distance to the next band is the least at one k-point, among the states within 0.1 eV of the edge.", "A density-of-states mass gives the effective density of states at 300 K, and can lie under the conductivity mass where a band isn't parabolic.", "Values are capped at 50 mₑ. A heavier mass is only rough, and the interpolation's noise can make it far too light.", "Coordinates of k are in the reciprocal axes of the conventional cell.", "The remaining notes are on the crystal's structure and ground state.", "A real form can lie above another if it is made at high pressure or temperature. DFT can also misrank two forms, as r²SCAN puts rutile above anatase, and hcp Co above bcc.", "The gap in r²SCAN is typically 20 to 30% too narrow, by our tests."], "structure": {"cell": {"a": 9.645, "b": 5.332, "c": 18.49, "beta": 97.05}, "sites": [["Na", "4c", 0.25, 0.25, 0], ["Na", "8f", 0.0774, 0.2693, 0.5654], ["Na", "8f", 0.2148, 0.3228, 0.8254], ["P", "4e", 0, 0.1013, 0.25], ["P", "8f", 0.0801, 0.2268, 0.4008], ["O", "8f", 0.0496, 0.2895, 0.0638], ["O", "8f", 0.0417, 0.3028, 0.3137], ["O", "8f", 0.115, 0.0502, 0.9032], ["O", "8f", 0.1258, 0.0424, 0.7338], ["O", "8f", 0.2022, 0.3978, 0.4251]], "relaxed_in": "r²SCAN", "starting_structure": "a measured one from the Crystallography Open Database"}, "values": {"electron_mass_mₑ": 0.54, "electron_masses_by_direction_mₑ": {"at 12° from the normal to the ab plane": 0.52, "at 12° from a": 0.54, "along b": 0.55}, "electron_density_of_states_mass_mₑ": 0.53, "effective_density_of_conduction_states_at_300_K_per_cm3": 9.8e+18, "conduction_bottom_at": "Γ", "distance_to_the_next_conduction_band_eV": 0.28, "hole_mass_mₑ": 22, "hole_masses_by_direction_mₑ": {"along a": 11, "along b": 25, "normal to the ab plane": "over 50"}, "hole_density_of_states_mass_mₑ": 14, "effective_density_of_valence_states_at_300_K_per_cm3": 1.4e+21, "valence_top_at": "zone-boundary point k = (0.5, 0.5, −0.5)", "distance_to_the_next_valence_band_eV": 0.0}, "ground_state": {"method": "r²SCAN", "program": "dft", "energy_above_hull_meV_per_atom": 7, "magnetic_order": "none"}, "notes_on_the_results": {"notes": ["Holes, whose edge lies at the zone-boundary point k = (0.5, 0.5, −0.5): 10.8 mₑ along a, 25.2 along b and 410 normal to the ab plane, with a harmonic mean of 22.3. Their density-of-states mass, with all bands and valleys, is 14.3 mₑ. At the edge's own wavevector, the next band lies 0.05 eV lower. Among the states within 0.1 eV of the edge, that vertical distance falls to zero.", "The remaining notes are on the crystal's structure and ground state.", "The crystal lies 7 meV per atom above another structure of this formula, a measured one (COD 2310553) in space group C2/c too but with its atoms arranged differently."]}, "run_times": {"this_property": ["r²SCAN single point with band energies, 6 runs (36 atoms, 24 k-points): from 13 s (bands at 42 k-points) to 1.9 min (bands at 320 k-points) on 16 vCPUs, summing to 4.5 min.", "BoltzTraP2, band interpolation and Boltzmann transport (36 atoms, 10 bands, 405 irreducible k-points): 21 s on 4 vCPUs (AMD EPYC).", "Together these used 73 vCPU-minutes."]}}